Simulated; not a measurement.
{"formula": "Ti5Ir3", "space_group": "P4/mmm", "property": "electric field gradients and quadrupole couplings", "method": {"name": "r²SCAN", "program": "dft", "known_error": "These runs use's own PAW data, which differ from the ground state's."}, "notes": ["The gradients are for atoms at rest. Vzz is the tensor's principal value of largest size. A coupling is the size of eQVzz/h, for the isotope's tabulated quadrupole moment Q (Stone, IAEA, INDC(NDS)-0833, 2021). A site's number counts its element's sites in the structure's order.", "Spin–orbit coupling is left out, which can move the gradients at and beside Ir. In our tests it moved some heavy elements' by next to nothing, and Bi's in Bi₂Se₃ by over half."], "caution": "Some of these results are doubtful; see the notes after them.", "structure": {"cell": {"a": 3.063, "c": 12.916}, "sites": [["Ti", "1a", 0, 0, 0], ["Ti", "2g", 0, 0, 0.2462], ["Ti", "2h", 0.5, 0.5, 0.3771], ["Ir", "1b", 0, 0, 0.5], ["Ir", "2h", 0.5, 0.5, 0.1207]], "relaxed_in": "r²SCAN", "starting_structure": "a calculated one from the Alexandria database"}, "values": {"sites": {"Ti1": {"Vzz_1e21_V_per_m2": 0.59, "asymmetry": 0.0, "isotope": "49Ti", "quadrupole_coupling_size_MHz": 3.54, "highest_NQR_line_MHz": 0.76}, "Ti2": {"Vzz_1e21_V_per_m2": 1.42, "asymmetry": 0.0, "isotope": "49Ti", "quadrupole_coupling_size_MHz": 8.49, "highest_NQR_line_MHz": 1.82}, "Ti3": {"Vzz_1e21_V_per_m2": 2.32, "asymmetry": 0.0, "isotope": "49Ti", "quadrupole_coupling_size_MHz": 13.9, "highest_NQR_line_MHz": 2.97}, "Ir1": {"Vzz_1e21_V_per_m2": -13.1, "asymmetry": 0.0, "Vzz_axis": "along c", "isotope": "191Ir", "quadrupole_coupling_size_MHz": 259, "highest_NQR_line_MHz": 130}, "Ir2": {"Vzz_1e21_V_per_m2": -8.23, "asymmetry": 0.0, "Vzz_axis": "along c", "isotope": "191Ir", "quadrupole_coupling_size_MHz": 162, "highest_NQR_line_MHz": 81.2}}}, "ground_state": {"method": "r²SCAN", "program": "dft", "energy_above_hull_meV_per_atom": 18, "magnetic_order": "none"}, "notes_on_the_results": {"notes": ["By Löwdin's projections in the DFT code, Ir1's d orbitals hold 8.00 electrons, and dxy + dx²−y² − (dxz + dyz)/2 − dz² is +0.05, with z along the axis of Vzz; Ir2's d orbitals hold 8.00 electrons, and dxy + dx²−y² − (dxz + dyz)/2 − dz² is +0.05, with z along the axis of Vzz. These counts move charge from anions to cations, so they compare only between sites with like neighbours, and to about 0.03 electron. A positive imbalance makes Vzz more positive, but uneven p orbitals, which aren't counted, often outweigh it.", "The gradient at Ir1 and Ir2 is less sure than the known error says.", "At Ti1, Ti2 and Ti3, a coarser mesh of k-points may change the gradient by up to a quarter, or by 0.04 × 10²¹ V/m² where it is small."]}, "run_times": {"this_property": ["r²SCAN single point with electric field gradients (8 atoms, 3,200 k-points): 30 s on 4 vCPUs (AMD EPYC).", "r²SCAN single point with electric field gradients on a coarser k-mesh as a check (8 atoms, 1,536 k-points): 28 s on 4 vCPUs (Intel Xeon).", "r²SCAN single point (8 atoms, 768 k-points): 16 s on 4 vCPUs (AMD EPYC).", "Together these used 4.9 vCPU-minutes."]}}